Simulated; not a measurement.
{"formula": "CsAg2F7", "space_group": "C2/c", "property": "refractive index and optical absorption", "method": {"name": "r²SCAN by independent particles, moved to HSE06's gap, without excitons, local fields, phonons or spin–orbit coupling", "program": "dft", "known_error": "In our tests on 54 crystals with direct gaps over 1.2 eV, it missed the refractive index measured below the gap by 3% on average, while Abbe numbers were about a quarter too high, and absorption near the edge was often only half the measured."}, "notes": ["If this gap lies between the filled and the empty d levels of Ag, excitations within that shell can absorb light far below it.", "The onsets share the error of HSE06's gap. In our one test on a compound with trivalent Cu, Ag or Au, the mixed-valent AgO, HSE06's gap was a few tenths of an eV narrower than the measured one, though it often overstates other metals' gaps between d levels.", "Coordinates of k are in the reciprocal axes of the conventional cell.", "The remaining notes are on the crystal's structure and ground state.", "In our tests on oxides and fluorides of Cu or Ag that is beyond divalent, the gap in r²SCAN was typically 45 to 65% narrower than HSE06's, which may itself be too wide."], "caution": "Some of these results are doubtful; see the notes after them.", "structure": {"cell": {"a": 11.32, "b": 10.771, "c": 6.728, "beta": 120.16}, "sites": [["Cs", "4e", 0, 0.1919, 0.25], ["Ag", "8f", 0.1828, 0.3962, 0.865], ["F", "4e", 0, 0.6837, 0.25], ["F", "8f", 0.1404, 0.0359, 0.0284], ["F", "8f", 0.1285, 0.4591, 0.4639], ["F", "8f", 0.2376, 0.2474, 0.7739]], "relaxed_in": "r²SCAN", "starting_structure": "a guess, made by putting other elements into another crystal's structure, and relaxing or resizing it with learned potentials"}, "values": {"refractive_index_at_long_wavelengths": 1.73, "electronic_permittivity": 2.98, "refractive_index_at_589_nm": 1.8, "refractive_index_at_589_nm_by_polarisation": {"nearly perpendicular to the ab plane": 1.61, "along b": 1.87, "at 5° from a": 1.89}, "birefringence_at_long_wavelengths": 0.258, "birefringence_at_589_nm": 0.288, "abbe_number": 12, "onset_of_direct_absorption_at_1_per_μm_eV": 3.14, "onset_above_band_gap_eV": 0.1, "onset_of_direct_absorption_at_10_per_μm_eV": 3.24, "direct_absorption_at_589_nm_per_μm": 0, "efficiency_of_an_ideal_solar_cell_0.5_μm_thick_by_direct_absorption_percent": 3.1}, "ground_state": {"method": "r²SCAN", "program": "dft", "energy_above_hull_meV_per_atom": 0, "magnetic_order": "none"}, "notes_on_the_results": {"notes": ["Every transition is moved up by 1.56 eV, which makes the least direct gap 3.09 eV, as in HSE06. The band gap in HSE06 is 3.04 eV, and without phonons nothing is absorbed between the two.", "The transition across r²SCAN's least direct gap, at a point near k = (0.35, 0.03, −0.03), is forbidden or nearly so: its Kane energy 2|p|²/m is under 0.01 eV. The first transition at that point whose mean Kane energy is 1 eV or more lies 3.02 eV higher.", "Some polarisation reaches 1 per μm at 3.11 eV, and at 3.21 eV all of them do, a spread of 0.10 eV. The first polarisation lies along b and the last nearly perpendicular to the bc plane, 90° apart.", "Up to 10 eV, the mean ε₂, smoothed by 0.1 eV, has peaks of 0.99 at 3.3 eV, 1.3 at 3.8 eV, 1.7 at 4.6 eV and 8.9 at 6.1 eV.", "Sunlight (AM1.5G) offers 1.6 mA/cm² above the band gap of 3.04 eV, of which a film 500 nm thick on a mirror, with no reflection at its front, absorbs 1.3. With only the radiative loss of a perfect absorber with that gap, a film's efficiency would be 3.1%. That is as uncertain as the absorption near the edge.", "The shift exceeds the gap that it corrects, so the strength of the absorption near the edge is uncertain.", "In hindsight, the test on AgO probably shows no error of HSE06's."]}, "run_times": {"this_property": ["HSE06 single point with band energies (20 atoms, 45 k-points, bands at 7 k-points): 68 s on 16 vCPUs (Intel Xeon).", "r²SCAN single point with independent-particle optics (20 atoms, 48 k-points, 167 bands, k·p interpolation between the k-points): 1.7 min on 4 vCPUs (Intel Xeon).", "r²SCAN single point with independent-particle optics (20 atoms, 48 k-points, 1 k-point for the optics, 31 empty bands): 46 s on 4 vCPUs (Intel Xeon).", "Together these used 28 vCPU-minutes."]}}